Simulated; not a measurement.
{"formula": "Bi3O2Se3", "space_group": "I4/mmm", "property": "refractive index and optical absorption", "method": {"name": "r²SCAN+rVV10 by independent particles, moved to HSE06's gap, without excitons, local fields, phonons or spin–orbit coupling", "program": "dft", "known_error": "In our test on PbTe, whose gap spin–orbit coupling nearly closes, this method falsely made it a solar cell of 28% efficiency."}, "notes": ["Local fields would lower the index and the absorption most for light polarised perpendicular to its layers. In our tests on four layered semiconductors, that index less the one within the layers was 0.2 to 0.6 too high, so a large birefringence may be half the real one, and a small one many times too small or of the wrong sign. If p, d or f levels of Bi form a band edge, spin–orbit coupling mixes them, which can brighten a weak or forbidden transition, though not one that parity forbids, and can shrink the spread between polarisations.", "The onsets share the error of HSE06's gap. In our tests on 56 compounds of Tl, Pb or Bi, HSE06 without spin–orbit coupling missed the measured gap by 0.5 eV on average, and was usually too wide.", "Coordinates of k are in the reciprocal axes of the conventional cell.", "The remaining notes are on the crystal's structure and ground state.", "The ground state's two gaps alone don't show whether spin–orbit coupling has inverted the bands.", "Without spin–orbit coupling, the gap in r²SCAN+rVV10 of a compound of Pb, Bi or Po can be far wider than the real one, as it is in PbTe and Bi₂Te₃.", "With spin–orbit coupling a gap in r²SCAN+rVV10 is usually too narrow, unless the bands are inverted, so it needn't be nearer the real one than the gap without."], "caution": "Some of these results are doubtful; see the notes after them.", "structure": {"cell": {"a": 4.017, "c": 44.73}, "sites": [["Bi", "4e", 0, 0, 0.0579], ["Bi", "4e", 0, 0, 0.2049], ["Bi", "4e", 0, 0, 0.3869], ["O", "8g", 0, 0.5, 0.0856], ["Se", "4e", 0, 0, 0.146], ["Se", "4e", 0, 0, 0.2825], ["Se", "4e", 0, 0, 0.4738]], "relaxed_in": "r²SCAN+rVV10", "starting_structure": "a calculated one, made by putting other elements into a structure from the Materials Project or the Crystallography Open Database and relaxing it with the learned potential PET-OMat"}, "values": {"refractive_index_at_long_wavelengths": 3.67, "electronic_permittivity": 13.4, "refractive_index_at_589_nm": 4.19, "refractive_index_at_589_nm_by_polarisation": {"across c": 4.49, "along c": 3.72}, "birefringence_at_long_wavelengths": 0.77, "birefringence_at_589_nm": 0.765, "abbe_number": null, "onset_of_direct_absorption_at_1_per_μm_eV": 1.28, "onset_above_band_gap_eV": 0.39, "onset_of_direct_absorption_at_10_per_μm_eV": 1.63, "direct_absorption_at_589_nm_per_μm": 39, "efficiency_of_an_ideal_solar_cell_0.5_μm_thick_by_direct_absorption_percent": 20.7}, "ground_state": {"method": "r²SCAN+rVV10", "program": "dft", "energy_above_hull_meV_per_atom": 39, "magnetic_order": "none"}, "notes_on_the_results": {"notes": ["Spin–orbit coupling takes much of HSE06's gap, so this spectrum, which lacks it, may be far from the real one.", "Every transition is moved up by 0.30 eV, which makes the least direct gap 0.91 eV, as in HSE06. That is also its band gap, to within 0.02 eV.", "The transition across r²SCAN+rVV10's least direct gap, at a point near k = (0.46, 0, 0.99), is forbidden or nearly so: its Kane energy 2|p|²/m is under 0.01 eV. The first transition at that point whose mean Kane energy is 1 eV or more lies 0.39 eV higher.", "Direct absorption that is under 1 per μm, but can still matter in a thick piece, begins at the least direct gap of 0.91 eV.", "Some polarisation reaches 1 per μm at 1.27 eV, and at 1.47 eV all of them do, a spread of 0.20 eV. By axis, it is first reached at 1.27 eV across c and 1.47 eV along c.", "Up to 8 eV, the mean ε₂, smoothed, has peaks of 16 at 2.2 eV and 14 at 5.2 eV.", "Light of 589 nm lies above the direct gap, so the index there is the real part of a complex one, which we haven't tested and which can change fast with the wavelength. The mean index doesn't rise from 656 nm to 486, where it is 4.82 and 3.35, so it has no Abbe number.", "Sunlight (AM1.5G) offers 52.1 mA/cm² above the band gap of 0.89 eV, of which a film 500 nm thick on a mirror, with no reflection at its front, absorbs 37.7. With only the radiative loss of a perfect absorber with that gap, a film's efficiency would be 20.7%.", "Spin–orbit coupling, which is left out, narrows the least direct gap by 0.53 eV, and may move the onsets by as much. A solar cell's efficiency could be far from this one.", "Spin–orbit coupling may invert these bands, which would make this spectrum's edge false."]}, "run_times": {"this_property": ["HSE06 single point with band energies (16 atoms, 49 k-points, bands at 3 k-points): 37 s on 16 vCPUs (AMD EPYC).", "r²SCAN+rVV10 single point with independent-particle optics, 2 runs (16 atoms, 121 k-points): 54 s (1 k-point for the optics, 24 empty bands) and 11 min (68 empty bands) on 4 vCPUs (AMD EPYC).", "Together these used 56 vCPU-minutes."]}}